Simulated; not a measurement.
{"formula": "VMoIr2", "space_group": "P4/mmm", "property": "Mössbauer parameters", "of": {"nucleus": "193Ir"}, "method": {"name": "r²SCAN", "program": "dft", "known_error": "These runs use's own PAW data, which differ from the ground state's."}, "notes": ["Spin–orbit coupling is left out, which can move the gradients at and beside Ir. In our tests it moved some heavy elements' by next to nothing, and Bi's in Bi₂Se₃ by over half."], "values": {"sites": {"Ir": {"isomer_shift_mm_per_s": 1.2, "quadrupole_splitting_mm_per_s": 0.83, "Vzz_1e21_V_per_m2": 5.1, "asymmetry": 0.62, "Vzz_axis": "along c"}}}, "structure": {"cell": {"a": 3.865, "c": 3.806}, "sites": [["V", "1a", 0, 0, 0], ["Mo", "1c", 0.5, 0.5, 0], ["Ir", "2e", 0, 0.5, 0.5]], "relaxed_in": "r²SCAN", "starting_structure": "a calculated one from the Alexandria database"}, "ground_state": {"method": "r²SCAN", "program": "dft", "energy_above_hull_meV_per_atom": 53, "magnetic_order": "none"}, "notes_on_the_results": {"notes": ["The parameters are for atoms at rest. Velocities are for the γ ray of 73 keV. The splitting has the sign of eQVzz, for the ground level's tabulated quadrupole moment Q of +751 mb (Stone, IAEA, INDC(NDS)-0833, 2021).", "By Löwdin's projections in the DFT code, Ir's d orbitals hold 7.89 electrons, and dxy + dx²−y² − (dxz + dyz)/2 − dz² is 0.00, with z along the axis of Vzz. These counts move charge from anions to cations, so they compare only between sites with like neighbours, and to about 0.03 electron. A positive imbalance makes Vzz more positive, but uneven p orbitals, which aren't counted, often outweigh it.", "The isomer shift is against Ir metal, from the density at the nucleus by a straight line that is fitted to the measured shifts of 7 sites. So few sites make the known error itself unsure, and five of them are complex ions, which we calculated in salts of our own choice."]}, "run_times": {"this_property": ["r²SCAN single point with electric field gradients (4 atoms, 17,640 k-points): 94 s on 4 vCPUs (Intel Xeon).", "r²SCAN single point with electric field gradients on a coarser k-mesh as a check (4 atoms, 6,750 k-points): 27 s on 4 vCPUs (Intel Xeon).", "r²SCAN single point (4 atoms, 3,456 k-points): 22 s on 4 vCPUs (AMD EPYC).", "Together these used 9.5 vCPU-minutes."]}}